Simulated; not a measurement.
{"property": "how strain changes a point defect's energies", "host": "orthorhombic NiSi", "formula": "NiSi", "defect": "Sn on a site of Si", "symbol": "Sn_Si", "method": "Plane-wave PAW DFT, in a supercell of 96 sites with 4×4×4 k-points, Methfessel–Paxton smearing of 0.2 eV and the defect's own symmetry, at 0 K and without vibrations, dispersion or spin–orbit coupling. It started on that site and was rattled and relaxed, and no other site was searched. PBEsol relaxed the atoms to 0.005 eV/Å without strain, and to 0.01 at each strain of the series. r²SCAN and RPBE each moved the atoms again, without strain. Each method has its own lattice and elastic constants, and its cutoff's middle is 390 eV in PBEsol, 570 eV in r²SCAN and 390 eV in RPBE. Each relaxed cell was searched for lower electronic states of that symmetry. A strained one starts from the unstrained structure and magnetic order, so another form may come lower under strain. Dipoles come from the stress less the perfect supercell's, averaged over the defect's own symmetry.", "known_error": "On about 4×4×4 k-points the main method (PBEsol, or RPBE in Fe, Co and Ni) missed 63 measured volumes of solutes and vacancies in elemental metals by just over 25% of their mean size on average, with every clear sign right, which narrowly fails a mark that was set beforehand. It was worst in iron and for both vacancies that were checked, whose contractions came out about twice the measured ones. No compound was checked. The series' departures from straight lines depend on the k-mesh, and are unsure.", "definitions": "Strain and stress are positive in tension. The conventional cell's a lies along x and its b in the plane of x and y, and tensors are listed as xx, yy, zz, yz, xz and xy. The elastic dipole is minus the formation energy's slope in the strain, with the atoms' chemical potentials fixed. The relaxation volume is that energy's slope in the pressure, where 1 Å³ is 6.24 meV/GPa. It's the crystal's change of volume at a fixed number of sites. An atom's listed neighbours are only its nearest, and may leave out bonds that are over about a tenth longer. Under biaxial strain the crystal is a film on the named plane with a free face, and under uniaxial stress a bar along the named direction with free sides, both by linear elasticity.", "notes": ["In this host the slopes under biaxial strain or uniaxial stress depend on the k-mesh, and are rough. In four repeats on a finer k-mesh in this host, a slope under biaxial strain or uniaxial stress moved by 12 to 43% of its record's largest."], "host_crystal": {"space_group": "Pnma", "a_b_c_Å": {"PBEsol": [5.099, 3.359, 5.511], "r²SCAN": [5.111, 3.345, 5.568], "RPBE": [5.213, 3.378, 5.667]}, "volume_per_atom_Å3": {"PBEsol": 11.8, "r²SCAN": 11.9, "RPBE": 12.48}, "bulk_modulus_GPa": {"PBEsol": 182, "r²SCAN": 179, "RPBE": 156}, "elastic_constants_in_PBEsol_GPa": {"C11": 294, "C12": 178, "C13": 100, "C22": 244, "C23": 165, "C33": 246, "C44": 119, "C55": 142, "C66": 141}}, "structure_in_PBEsol": {"point_group_within_0.04_Å": "m", "in_words": "One Sn has 6 Ni at 2.43 to 2.53 Å, and lies on a site of Si, which in the perfect crystal has 6 neighbours at a mean 2.33 Å.", "nearest_atoms_Å": ["Sn 0.00 0.00 0.00", "Ni 1.75 0.00 -1.69", "Ni -1.06 -1.82 1.24", "Ni -1.06 1.82 1.24", "Ni 1.65 1.79 0.50", "Ni 1.65 -1.79 0.50", "Ni -0.93 0.00 -2.35"]}, "Bader_charges_and_volumes_in_PBEsol": "Sn +0.57 e and 15.3 Å³; the perfect host's Ni -0.57 e and 12.2 Å³; the perfect host's Si +0.57 e and 11.4 Å³", "elastic_dipole_eV": {"PBEsol": [11.9, 11.0, 9.7, 0.0, -0.6, 0.0], "r²SCAN": [12.0, 11.2, 10.0, 0.0, -0.6, 0.0], "RPBE": [11.4, 10.2, 9.4, 0.0, -0.5, 0.0]}, "relaxation_volume_Å3": {"PBEsol": 9.4, "r²SCAN": 9.8, "RPBE": 10.6}, "slopes_of_the_formation_energy": {"meV_per_%_of_biaxial_strain": {"(0 0 1)": {"PBEsol": -124, "r²SCAN": -134, "RPBE": -122}}, "meV_per_%_of_strain_under_uniaxial_stress": {"[1 0 0]": {"PBEsol": -42, "r²SCAN": -43, "RPBE": -40}}}, "agreement_of_the_methods": "Each of the defect's volumes and slopes has 3 methods. Of the 3 that aren't close to zero, they agree on every sign, and their range is a median 9% of the largest size.", "series_in_PBEsol": {"hydrostatic_pressure": {"volume_change_%": [-1.5, 0.0, 1.5], "pressure_GPa": [2.82, 0.0, -2.63], "defect": {"change_in_formation_energy_meV": [163, 0, -158], "mean_distance_from_Sn_to_its_6_nearest_Ni_Å": [2.455, 2.468, 2.481]}}, "biaxial_strain_on_(0 0 1)": {"strain_%": [-2.0, -1.0, 0.0, 1.0, 2.0], "stress_GPa": [-6.68, -3.2, 0.0, 2.91, 5.59], "volume_change_per_unit_strain": 0.92, "defect": {"change_in_formation_energy_meV": [248, 124, 0, -124, -247], "mean_distance_from_Sn_to_its_6_nearest_Ni_Å": [2.454, 2.46, 2.468, 2.476, 2.485]}}, "uniaxial_stress_along_[1 0 0]": {"strain_%": [-1.0, 0.0, 1.0], "stress_GPa": [-1.74, 0.0, 1.46], "volume_change_per_unit_strain": 0.32, "defect": {"change_in_formation_energy_meV": [42, 0, -44], "mean_distance_from_Sn_to_its_6_nearest_Ni_Å": [2.464, 2.468, 2.472]}}}, "run_times": ["PBEsol relaxation, in the DFT code (96 atoms): 27 s on 32 vCPUs (Intel Xeon).", "PBEsol relaxation and search for lower states of the perfect supercell, in the DFT code (96 atoms): 40 s on 32 vCPUs (AMD EPYC).", "PBEsol relaxation and search for lower states, in the DFT code (96 atoms): 362 s on 32 vCPUs (Intel Xeon).", "PBEsol relaxations and searches for lower states under strain of the perfect supercell, in the DFT code, 3 runs (96 atoms): 86 to 167 s each on 32 vCPUs (AMD EPYC).", "PBEsol relaxations and searches for lower states under strain, in the DFT code, 3 runs (96 atoms): 395 to 864 s each on 32 vCPUs (AMD EPYC, Intel Xeon).", "r²SCAN relaxation and search for lower states of the perfect supercell, in the DFT code (96 atoms): 93 s on 32 vCPUs (AMD EPYC).", "r²SCAN relaxation and search for lower states, in the DFT code (96 atoms): 363 s on 32 vCPUs (AMD EPYC).", "RPBE relaxation and search for lower states of the perfect supercell, in the DFT code (96 atoms): 44 s on 32 vCPUs (AMD EPYC).", "RPBE relaxation and search for lower states, in the DFT code (96 atoms): 196 s on 32 vCPUs (AMD EPYC)."]}